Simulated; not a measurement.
{"formula": "K3Fe2Br8", "space_group": "P-1", "property": "electric field gradients and quadrupole couplings", "method": {"name": "r²SCAN+U+rVV10 (U = 2.5 eV on Fe)", "program": "dft", "known_error": "In our tests on 74 crystals, none a known magnet or with a U, 83 quadrupole couplings lay typically 10% from the measured ones, but small ones can be far off, and in four salts with nearly degenerate d orbitals Fe's Mössbauer splittings were mostly 1.6 to 3 times too large."}, "notes": ["The gradients are for atoms at rest. Vzz is the tensor's principal value of largest size. A coupling is the size of eQVzz/h, for the isotope's tabulated quadrupole moment Q (Stone, IAEA, INDC(NDS)-0833, 2021). A site's number counts its element's sites in the structure's order.", "The gradients are those of the magnetic state, whose order, uneven filling of the orbitals or slight distortion can give a site a gradient or an asymmetry that the structure's symmetry forbids. Where it makes a site's atoms differ, the largest is given. An NQR line leaves out the hyperfine field of that order, which would split it.", "The remaining notes are on the crystal's structure and ground state.", "r²SCAN+U+rVV10 can choose the wrong magnetic order, or give one to a crystal that really has none.", "With a U, an order of the d orbitals can distort a crystal far more than it really does."], "caution": "Some of these results are doubtful; see the notes after them.", "structure": {"cell": {"a": 7.397, "b": 7.417, "c": 9.925, "alpha": 111.57, "beta": 90.21, "gamma": 119.52}, "sites": [["K", "1a", 0, 0, 0], ["K", "2i", 0.2009, 0.4023, 0.6014], ["Fe", "2i", 0.4093, 0.8154, 0.2212], ["Br", "2i", 0.2002, 0.5243, 0.3046], ["Br", "2i", 0.2165, 0.0142, 0.6878], ["Br", "2i", 0.3227, 0.6404, 0.9569], ["Br", "2i", 0.3303, 0.1105, 0.3119]], "relaxed_in": "r²SCAN+U+rVV10 (U = 2.5 eV on Fe)", "starting_structure": "a calculated one from the Alexandria database"}, "values": {"sites": {"K1": {"Vzz_1e21_V_per_m2": -1.25, "asymmetry": 0.04, "isotope": "39K", "quadrupole_coupling_size_MHz": 1.82, "highest_NQR_line_MHz": 0.908}, "K2": {"Vzz_1e21_V_per_m2": -0.5, "asymmetry": 0.12, "isotope": "39K", "quadrupole_coupling_size_MHz": 0.733, "highest_NQR_line_MHz": 0.368}, "Fe": {"Vzz_1e21_V_per_m2": 10.6, "asymmetry": 0.11}, "Br1": {"Vzz_1e21_V_per_m2": 16.3, "asymmetry": 0.23, "Vzz_axis": "towards a neighbouring Fe", "isotope": "79Br", "quadrupole_coupling_size_MHz": 122, "highest_NQR_line_MHz": 61.6}, "Br2": {"Vzz_1e21_V_per_m2": 16.6, "asymmetry": 0.19, "Vzz_axis": "towards a neighbouring Fe", "isotope": "79Br", "quadrupole_coupling_size_MHz": 124, "highest_NQR_line_MHz": 62.5}, "Br3": {"Vzz_1e21_V_per_m2": 17.7, "asymmetry": 0.16, "Vzz_axis": "towards a neighbouring Fe", "isotope": "79Br", "quadrupole_coupling_size_MHz": 132, "highest_NQR_line_MHz": 66.2}, "Br4": {"Vzz_1e21_V_per_m2": 16.5, "asymmetry": 0.02, "Vzz_axis": "towards a neighbouring Fe", "isotope": "79Br", "quadrupole_coupling_size_MHz": 123, "highest_NQR_line_MHz": 61.7}}}, "ground_state": {"method": "r²SCAN+U+rVV10", "program": "dft", "energy_above_hull_meV_per_atom": 55, "magnetic_order": "antiferromagnetic", "kind_of_order_is_decided_in_this_method": false}, "notes_on_the_results": {"notes": ["By Löwdin's projections, Br2's p orbital along the axis of Vzz holds 1.78 electrons, and the two across it 1.92 each on average; Br3's p orbital along the axis of Vzz holds 1.77 electrons, and the two across it 1.92 each on average; Br4's p orbital along the axis of Vzz holds 1.78 electrons, and the two across it 1.92 each on average. These counts move charge from anions to cations, so they compare only between sites with like neighbours, and to about 0.03 electron. In our tests an imbalance of under 0.2 electron followed the gradient poorly.", "At K1, K2 and Fe, a coarser mesh of k-points may change the gradient by up to a quarter, or by 0.04 × 10²¹ V/m² where it is small.", "The remaining notes are on the crystal's structure and ground state.", "The crystal's relaxation began in space group R-3m with 13 atoms in the primitive cell, and didn't keep that symmetry.", "The magnetic order is undecided, since the lowest states are too close to rank with confidence.", "The electrons with a U may settle in several states, and this is the lowest that a search found in this cell.", "The ground state's Fermi level lies less than 0.1 eV above a gap of about 1.0 eV, with 2 electrons between them for every 26 atoms, and less than 0.1 eV below a gap of about 1.7 eV, with 2 holes between them for every 26 atoms.", "The crystal comes out as a metal with its U, which suits insulators: a U favours moments, and an order of charges or orbitals that would open a gap can be missed."]}, "run_times": {"this_property": ["r²SCAN+U+rVV10 single point with electric field gradients, with its SCF unconverged, 2 runs (26 atoms, spin-polarised): 7.0 min (80 k-points) and 13 min (120 k-points) on 16 vCPUs (AMD EPYC).", "r²SCAN+U+rVV10 single point with electric field gradients, 2 runs (26 atoms, spin-polarised): 13 min (80 k-points) and 15 min (120 k-points) on 32 vCPUs (Intel Xeon).", "r²SCAN+U+rVV10 single point, with its SCF unconverged (26 atoms, 120 k-points, spin-polarised): 24 min on 16 vCPUs (Intel Xeon).", "r²SCAN+U+rVV10 single point (26 atoms, 120 k-points, spin-polarised): 27 min on 32 vCPUs (Intel Xeon).", "Together these used 41 vCPU-hours."]}}